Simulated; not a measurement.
{"formula": "Co4GaAl3", "space_group": "Pmmm", "property": "surface energy and work function", "of": {"face": "(0 0 1)", "terminations": ["CoGa, with CoAl at 1.99 Å beneath it as cut", "CoAl, with CoAl at 1.98 Å and CoAl at 3.96 Å beneath it as cut"]}, "method": {"name": "r²SCAN on a slab", "program": "dft", "known_error": "In our r²SCAN tests on four faces of Fe and Ni, work functions were 0.25 to 1.0 eV too low, and Fe's mean surface energy matched measurement; other magnets' are untested."}, "notes": ["The slab was started in the crystal's magnetic order, and no other was tried at the face.", "The surface stress is rough: in our test on one face of a metal, it went from 0.8 to 1.9 N/m with the mesh and the thickness.", "The moments are sizes, for each element's outermost atoms, however deep those lie. Each is within a sphere whose radius is about 0.4 of its atom's shortest bond, so a change in that bond at the face changes the value by that alone.", "The cut breaks 17.4 Co–Al (2.47 Å), 17.4 Co–Co (2.81 Å), 17.4 Co–Ga (2.46 Å) and 17.4 Ga–Al (2.82 Å) bonds per nm², for the two new faces together.", "The slab's two sides differ, so its energy and stress are their means, and any pair of numbers is in the order of the terminations.", "The slab is bare and stoichiometric. A learned potential (PET-OMat) chose its cut and starting positions, from which r²SCAN relaxed it, with its middle held. A reconstruction may have been missed, and no other thickness was tried.", "The remaining notes are on the crystal's structure and ground state.", "r²SCAN can give a metal moments that are too large, or that the real one lacks, and can choose the wrong order."], "values": {"mean_surface_energy_J_per_m2": 2.04, "work_function_eV": [4.95, 4.99], "mean_tensile_surface_stress_averaged_over_directions_N_per_m": 2.4, "outer_atoms_move_out_from_slab_middle_A": [{"Co": -0.01, "Ga": 0.08}, {"Al": 0.06, "Co": -0.01}], "moment_within_spheres_of_topmost_atoms_μB": [{"Co": 1.38}, {"Co": 1.31}], "their_moment_within_spheres_in_the_crystal_μB": [{"Co": 0.7}, {"Co": 0.66}]}, "structure": {"cell": {"a": 2.901, "b": 3.973, "c": 7.948}, "sites": [["Co", "1a", 0, 0, 0], ["Co", "1c", 0, 0, 0.5], ["Co", "2r", 0, 0.5, 0.2499], ["Ga", "1f", 0.5, 0.5, 0], ["Al", "1h", 0.5, 0.5, 0.5], ["Al", "2s", 0.5, 0, 0.2519]], "relaxed_in": "r²SCAN", "starting_structure": "a calculated one from the Alexandria database", "slab": {"atoms": 16, "thickness_A": 15.9, "surface_cell": {"a": 2.9, "b": 3.97, "gamma": 90.0}}}, "ground_state": {"method": "r²SCAN", "program": "dft", "energy_above_hull_meV_per_atom": 0, "magnetic_order": "ferrimagnetic"}, "run_times": {"this_property": ["The learned potential PET-OMat, first guess at the structure, which DFT may not use (8 atoms): 7 s on 4 vCPUs (Intel Xeon).", "The learned potential PET-OMat, screening and relaxations of candidate slabs, 3 runs (at most 96 atoms): from 20 s (1 face) to 2.2 min (12 faces) on 16 vCPUs (AMD EPYC), summing to 3.2 min.", "r²SCAN relaxation in a fixed cell, 3 runs (spin-polarised, cell with vacuum): from 3.1 min (16 atoms, 130 k-points, 5 steps) to 8.0 min (24 atoms, 65 k-points, 6 steps) on 16 vCPUs (AMD EPYC), summing to 15 min.", "r²SCAN relaxation in a fixed cell (24 atoms, 65 k-points, spin-polarised, cell with vacuum, 5 steps): 23 min on 32 vCPUs (AMD EPYC).", "r²SCAN single point, 6 runs (spin-polarised): from 35 s (8 atoms, 2,261 k-points) to 6.7 min (24 atoms, 133 k-points, cell with vacuum) on 16 vCPUs (AMD EPYC), summing to 18 min.", "r²SCAN single point (24 atoms, 133 k-points, spin-polarised, cell with vacuum): 8.4 min on 32 vCPUs (AMD EPYC).", "r²SCAN relaxation in a fixed cell, with its SCF unconverged (24 atoms, 65 k-points, spin-polarised, cell with vacuum, 4 steps): 13 min on 16 vCPUs (AMD EPYC).", "r²SCAN single point, with its SCF unconverged (24 atoms, 133 k-points, spin-polarised, cell with vacuum): 9.2 min on 16 vCPUs (AMD EPYC).", "Together these used 33 vCPU-hours.", "These runs were for 4 cuts of its faces together."]}}